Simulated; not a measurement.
{"formula": "Li7RhO6", "space_group": "R3", "property": "magnetic ground state among collinear orders", "method": {"name": "r²SCAN", "program": "dft", "known_error": "On oxides and halides that come out as metals without a U in our tests, it told rightly whether a magnet has a net moment or is an antiferromagnet in 25 of 44, and gave moments to 32 of 38 that have no magnetic order. Its competing phases and elements may have used any of our builds. Put on one zero, their energies agreed within 0.13 meV per atom in nine of ten, but about one magnetic run in fifty ended in another state."}, "notes": ["The moments are spins alone, and a site's is that within a sphere whose radius is about 0.4 of its atom's shortest bond. That holds only a third to three quarters of a 4d or 5d ion's spin.", "A label such as O1 counts that element's sites, in the structure's order.", "Without a U, r²SCAN can turn an insulating oxide or halide with moments into a metal.", "r²SCAN can give a metal moments that are too large, or that the real one lacks, and can choose the wrong order."], "caution": "Some of these results are doubtful; see the notes after them.", "structure": {"cell": {"a": 5.51, "c": 14.059}, "sites": [["Li", "3a", 0, 0, 0], ["Li", "9b", 0.0099, 0.7251, 0.5689], ["Li", "9b", 0.0112, 0.3859, 0.4552], ["Rh", "3a", 0, 0, 0.3456], ["O", "9b", 0.046, 0.6729, 0.0931], ["O", "9b", 0.0527, 0.3515, 0.9312]], "relaxed_in": "r²SCAN", "starting_structure": "a calculated one from the Alexandria database"}, "values": {"magnetic_order": "ferromagnetic", "kind_of_order_is_decided_in_this_method": true, "net_moment_μB_per_formula_unit": 2.0, "magnetisation_T": 0.19, "site_moments_μB": {"Rh": 0.89, "O1": 0.14, "O2": 0.13}, "spin_polarisation_at_fermi_level_percent": -100, "whole_band_gap_of_the_insulating_spin_eV": 2.95, "list_of_orders": [{"order": "parallel spins", "energy_meV_per_magnetic_atom": 0}, {"order": "spins opposed in none of the Rh–Rh pairs at 5.51 Å and half at 5.66 Å", "energy_meV_per_magnetic_atom": 12.4}, {"order": "spins opposed in none of the Rh–Rh pairs at 5.51 Å and all at 5.66 Å", "energy_meV_per_magnetic_atom": 22}, {"order": "spins opposed in 2/3 of the Rh–Rh pairs at 5.51 Å and 1/3 at 5.66 Å", "energy_meV_per_magnetic_atom": 36}]}, "ground_state": {"method": "r²SCAN", "program": "dft", "energy_above_hull_meV_per_atom": 42}, "notes_on_the_results": {"notes": ["By their coarse meshes of k-points, the list's energies can be several meV off.", "The polarisation is averaged over about 0.1 eV, and is negative since it favours the minority spin.", "This is the lowest state found from eight collinear starts. The list's distances and energies, per Rh, are from rougher runs with fewer k-points, on the structure relaxed from parallel spins. With the two compared states relaxed and with the full k-points, the best other state (spins opposed in 2/3 of the pairs at 5.51 Å and 2/3 at 5.66 Å) lies 7.9 meV per Rh higher. The list leaves out further states, from +37 up.", "The best other state, which lay at +37 meV per Rh in the rougher runs, has relaxed into a structure that differs from the ground state's by a strain of up to 1.6% and shifts of up to 0.08 Å. A start with parallel spins that is relaxed from there reaches no clearly lower form.", "The Rh ions lie on a symmetry axis and, by a rough count from the net moment, may have their d level partly filled. Uniform strains that split it led to no clearly lower state, but no run started from a Jahn–Teller distortion that alternates from ion to ion. So r²SCAN could have missed a gap that needs such a distortion, or an order of the orbitals or charges.", "The ground state's Fermi level lies about 0.5 eV below a gap of about 2.0 eV, with 2 holes between them for every 14 atoms. It is a half-metal, with its gap in the majority spin.", "The ground state leaves out spin–orbit coupling, which is strong on Rh, and can change or remove the moments, and with them the order and any gap."]}}